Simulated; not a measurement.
{"formula": "SrLa2Mg", "space_group": "P4mm", "property": "relaxed structure and formation energy", "method": {"name": "r²SCAN", "program": "dft", "known_error": "On alloys and other crystals with few anions or none in our tests, it missed measured formation enthalpies by 0.05 eV per atom and volumes by 1.5% on average. Its competing phases and elements may have used any of our builds. Put on one zero, their energies agreed within 0.13 meV per atom in nine of ten, but about one magnetic run in fifty ended in another state."}, "notes": ["The hull is built from a list of measured and predicted phases of these elements, in the same method. Most of those were relaxed by a learned potential and then loosely by DFT, which in a few left the potential's cell as it was.", "The states at the Fermi level are averaged over about 0.1 eV.", "A label such as La1 counts that element's sites, in the structure's order.", "The formation energy is relative to fcc Sr (ferromagnetic in r²SCAN, unlike the real metal; the moments lower that metal by about 8 meV per Sr atom), double hcp La and hcp Mg.", "Our list of phases has no other structure of this formula, so none was compared.", "r²SCAN can give a metal moments that are too large, or that the real one lacks, and can choose the wrong order."], "caution": "Some of these results are doubtful; see the notes after them.", "values": {"formation_energy_eV_per_atom": 0.003, "energy_above_hull_meV_per_atom": 72, "cohesive_energy_eV_per_atom": 2.84, "band_gap_eV": 0.0, "states_at_fermi_level_per_eV_per_atom": 1.04, "unenhanced_sommerfeld_coefficient_mJ_per_K2_per_mol_of_atoms": 2.46, "density_g_per_cm3": 4.22, "volume_Å3_per_atom": 38.34, "magnetic_order": "ferromagnetic", "kind_of_order_is_decided_in_this_method": false, "net_moment_μB_per_formula_unit": 0.57, "dimensions_of_bonding": 3, "is_polar": true, "nearest_neighbours_Å": {"La–Mg": 3.46, "Sr–Mg": 3.63, "La–La": 3.66}, "neighbours": {"Sr": "4 Mg at 3.63 Å, 4 Sr at 3.93 Å and 4 La at 4.22 Å", "La1": "4 Mg at 3.46 Å and 8 La (4 at 3.66 and 4 at 3.93 Å)", "La2": "8 La (4 at 3.66 and 4 at 3.93 Å) and 4 Sr at 4.22 Å", "Mg": "4 La at 3.46 Å and 4 Sr at 3.63 Å"}, "shortest_distances_of_other_pairs_Å": {"Mg–Mg": 3.93}, "energy_above_that_mixture_meV_per_atom": 72}, "structure": {"cell": {"a": 3.925, "c": 9.953}, "sites": [["Sr", "1a", 0, 0, 0], ["La", "1a", 0, 0, 0.4417], ["La", "1b", 0.5, 0.5, 0.6808], ["Mg", "1b", 0.5, 0.5, 0.235]], "relaxed_in": "r²SCAN", "before_relaxation": {"source": "a calculated one from the Alexandria database", "space_group": "P4mm", "cell": {"a": 3.876, "c": 9.986}, "sites": [["Sr", "1a", 0, 0, 0], ["La", "1a", 0, 0, 0.4481], ["La", "1b", 0.5, 0.5, 0.6909], ["Mg", "1b", 0.5, 0.5, 0.2373]]}}, "notes_on_the_results": {"notes": ["DFT reaches this structure both by itself and after a learned potential has taken the relaxation's first steps. No distortion of lower symmetry was looked for, except any that an order of spins or orbitals brings, so the crystal may be unstable against one.", "The magnetic order is undecided, since a rougher run with opposed spins, which are slight within the atomic spheres, ended near or below parallel spins and wasn't followed up."]}, "run_times": {"relaxation_and_ground_state": ["The learned potential PET-MAD, first guess at the structure, which DFT may not use (4 atoms): 11 s on 4 vCPUs (Intel Xeon).", "r²SCAN single point, 10 runs: from 9 s (4 atoms, 200 k-points, light settings) to 48 s (8 atoms, 128 k-points, spin-polarised, light settings) on 4 vCPUs (AMD EPYC), summing to 4.0 min.", "r²SCAN single point (16 atoms, 50 k-points, spin-polarised, light settings): 24 s on 16 vCPUs (AMD EPYC).", "r²SCAN relaxation, 3 runs (4 atoms, spin-polarised): from 28 s (100 k-points, 4 steps) to 80 s (256 k-points, 7 steps) on 4 vCPUs (AMD EPYC), summing to 2.4 min.", "r²SCAN relaxation, 3 runs (spin-polarised): from 58 s (4 atoms, 1,440 k-points, 4 steps) to 2.0 min (8 atoms, 784 k-points, 5 steps) on 16 vCPUs, summing to 4.1 min.", "r²SCAN single point with band energies (4 atoms, 1,568 k-points, bands at 156 k-points, spin-polarised): 36 s on 16 vCPUs (AMD EPYC).", "Together these used 1.8 vCPU-hours."]}}